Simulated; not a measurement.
{"formula": "Rb4Ge(P2S6)2", "space_group": "C2/c", "property": "relaxed structure and ground state", "method": {"name": "r²SCAN", "program": "ABINIT 10.8.3", "in_general": "The crystal is relaxed with density functional theory in ABINIT, a plane-wave PAW code, using r²SCAN, a meta-GGA functional, with spin. DFT starts from a learned potential's guess (PET-MAD or PET-OMat) where that lies near the starting structure, and from the starting structure too where the guess goes far. A few collinear magnetic orders are tried wherever a moment survives, and the relaxation keeps the starting symmetry unless such an order lowers it. All this is at 0 K, for perfectly ordered crystals, without zero-point energy, spin–orbit coupling, a Hubbard U or long-range dispersion forces. ABINIT's PAW files are the JTH set, which was made with PBE."}, "structure": {"cell": {"a": 12.509, "b": 8.191, "c": 23.909, "beta": 100.91}, "sites": [["Rb", "8f", 0.0947, 0.0708, 0.1853], ["Rb", "8f", 0.1881, 0.4808, 0.5473], ["Ge", "4e", 0, 0.524, 0.25], ["P", "8f", 0.0921, 0.3018, 0.8718], ["P", "8f", 0.1457, 0.4344, 0.3836], ["S", "8f", 0.0429, 0.3051, 0.4187], ["S", "8f", 0.0647, 0.3434, 0.6821], ["S", "8f", 0.0692, 0.2198, 0.9456], ["S", "8f", 0.1386, 0.3685, 0.294], ["S", "8f", 0.1851, 0.1764, 0.8282], ["S", "8f", 0.1998, 0.0692, 0.5787]], "relaxed_in": "r²SCAN", "starting_structure": "a measured one from the Crystallography Open Database", "before_relaxation": {"space_group": "C2/c", "cell": {"a": 12.322, "b": 8.046, "c": 23.574, "beta": 100.62}, "sites": [["Rb", "8f", 0.0935, 0.0725, 0.1861], ["Rb", "8f", 0.1882, 0.4802, 0.5482], ["Ge", "4e", 0, 0.5259, 0.25], ["P", "8f", 0.0905, 0.2996, 0.8719], ["P", "8f", 0.146, 0.4361, 0.3837], ["S", "8f", 0.0431, 0.303, 0.4194], ["S", "8f", 0.0674, 0.343, 0.6817], ["S", "8f", 0.0683, 0.2154, 0.9465], ["S", "8f", 0.1393, 0.3682, 0.2941], ["S", "8f", 0.1826, 0.1726, 0.8266], ["S", "8f", 0.1983, 0.0642, 0.5784]]}}, "values": {"volume_Å3_per_atom": 28.64, "density_g_per_cm3": 2.55, "formation_energy_eV_per_atom": -0.8, "band_gap_eV": 2.51, "least_direct_gap_eV": 2.54, "magnetic_order": "none"}, "measured": ["Measured at an unlisted temperature: a = 12.322 Å, b = 8.046 Å, c = 23.574 Å and β = 100.62° (Morris et al., Journal of the American Chemical Society, 2012; COD 4119039). The relaxed volume is 4.7% larger. In the measured cell, the relaxed fractional coordinates put every atom within 0.06 Å of its measured place."], "notes_on_the_results": {"notes": ["Relaxed Rb₄Ge(P₂S₆)₂: space group C2/c, 42 atoms in the primitive cell, 28.64 Å³ per atom, 2.55 g/cm³", "Neighbours: Rb1 has 9 S at 3.29 to 4.00 Å [1 more S at 4.15 Å]. Rb2 has 10 S at 3.45 to 4.05 Å. Ge has 4 S (2 at 2.23 and 2 at 2.25 Å) [GeS₄ tetrahedron, angles 105 to 122°]. P1 and P2 have 3 S at 1.96 to 2.19 Å and 1 P at 2.26 Å. S1 has 1 P at 1.97 Å and 4 Rb (3 at 3.35 to 3.60 and 1 at 4.05 Å). S2 has 1 P at 2.16 Å, 1 Ge at 2.23 Å (P–S–Ge 96°) and 2 Rb at 3.41 and 3.99 Å. S3 and S6 have 1 P at 1.96 to 1.97 Å and 3 Rb at 3.29 to 3.89 Å. S4 has 1 P at 2.19 Å, 1 Ge at 2.25 Å (P–S–Ge 102°) and 3 Rb (1 at 3.53, 1 at 3.67 and 1 at 3.91 Å). S5 has 1 P at 1.99 Å and 4 Rb (2 at 3.49 to 3.51 and 2 at 3.95 to 4.00 Å). The shortest Rb–P distance is 3.87 Å.", "Formation energy: −0.800 eV per atom, from bcc Rb (space group Im-3m), Ge (space group Fd-3m), black P (space group Cmce; measured enthalpies usually start from red P or else from white P, which lies higher) and orthorhombic S₈ (space group Fddd).", "Magnetism: no moments survive from a start with parallel spins.", "Band gap (r²SCAN): 2.51 eV, indirect, from a point near k = (0.45, 0.02, −0.55) to Γ. At their nearest, the two edges' k-points lie 0.25 Å⁻¹ apart. The least direct gap is 2.54 eV, at Γ. Here k is in the reciprocal axes of the conventional cell."]}, "run_times": {"this_calculation": ["The learned potential PET-MAD, first guess at the structure, which DFT may not use (42 atoms): 11 s on 4 vCPUs (Intel Xeon).", "ABINIT, r²SCAN single point, 2 runs (42 atoms): 28 min (16 k-points) and 44 min (9 k-points, spin-polarised, light settings) on 16 vCPUs (AMD EPYC).", "The learned potential PET-OMat, finite-difference Hessian to precondition DFT's relaxation (42 atoms): 11 s on 4 vCPUs (Intel Xeon).", "ABINIT, r²SCAN relaxation (42 atoms, 9 k-points, 3 steps): 57 min on 16 vCPUs (AMD EPYC).", "ABINIT, r²SCAN single point with band energies (42 atoms, 9 k-points, bands at 80 k-points): 68 min on 16 vCPUs (AMD EPYC).", "Together these used 53 vCPU-hours."]}}